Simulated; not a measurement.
{"formula": "BaSiN2", "space_group": "Cmce", "property": "point defect", "of": {"defect": "La on Ba's site"}, "method": {"name": "r²SCAN supercell at one k-point, searched from several starting structures in PBEsol, corrected for its size, and set against HSE06's band edges", "program": "VASP 6.6.1, with our DFT code for the band edges and the permittivity, and pydefect 0.10.1 for the correction", "known_error": "Twenty donors' levels were 0.15 eV from measured ones on average, but the seven deeper than 0.1 eV were 0.4 off and the worst 1.4; formation energies were 0.5 eV off for Schottky and Frenkel pairs, nearly all in halides, and a like calculation of neutral oxygen vacancies was 0.8 eV off."}, "notes": ["Charges from +1 to −1 were calculated, in a supercell of 64 atoms whose images lie 9.9 Å apart. There, at one mean-value k-point, away from Γ, VASP relaxed 13 defect structures with PBEsol, and then, with r²SCAN, the best at each charge that the defect held. A relaxation stops, often at its first step in the second functional, once it is predicted to gain under 4 meV more in the first or 8 meV in the second, and that gain is counted. One that runs out of steps may have up to 50 meV left. The size correction (after Kumagai and Oba) uses a static permittivity of 14.2 to 15.8 by axis.", "Where La has a partly filled d or f shell, its levels are less sure, since r²SCAN misplaces such a shell.", "Each charge's spin was chosen at a k-point that splits degenerate levels, and in PBEsol unless another came close there, so a higher one may be the true one. Only the nearest neighbours are listed, so longer bonds may be left out. HSE06 often makes so wide a gap too narrow, by a few tenths of an eV or, in the widest, by over 2 eV, so levels may lie further from one edge or both than is given, and one just inside the true gap may be missed. The edges' error also passes into the formation energies of charged states, and of those with a shallow or localised carrier.", "The remaining notes are on the crystal's structure and ground state.", "The gap in r²SCAN is typically 20 to 30% too narrow, by our tests."], "caution": "Some of these results are doubtful; see the notes after them.", "structure": {"cell": {"a": 5.612, "b": 11.447, "c": 7.594}, "sites": [["Ba", "8f", 0, 0.1639, 0.0639], ["Si", "8f", 0, 0.0487, 0.6402], ["N", "8e", 0.25, 0.4045, 0.25], ["N", "8f", 0, 0.1012, 0.4201]], "relaxed_in": "r²SCAN", "starting_structure": "a measured one from the Crystallography Open Database"}, "values": {"host_band_gap_eV": 4.12, "stable_charges": [1, 0], "further_charges_may_be_stable": true, "transition_levels": [{"charges": "+1/0", "above_valence_band_eV": null, "below_conduction_band_eV": null}], "formation_energy_with_fermi_level_at_valence_band_top_eV": {"+1": -1.77, "0": null}, "formation_energy_with_fermi_level_in_mid_gap_eV": 0.29, "growth_for_these_energies": {"favours_the_defect": "most", "chemical_potentials_from_elements_at_0_K_eV": {"La": -1.15, "Ba": -0.6}, "in_equilibrium_with": ["solid La₃Si₅ (structure by analogy)", "solid La₃Si₆N₁₁ from the Materials Project", "solid La₅Si₃N₉ from the Materials Project"]}, "unpaired_electrons": {"+1": 0, "0": 1}}, "ground_state": {"method": "r²SCAN", "program": "our DFT code", "energy_above_hull_meV_per_atom": 0, "magnetic_order": "none"}, "notes_on_the_results": {"notes": ["Aligned by the mean electrostatic potential, HSE06's valence-band top lies 0.57 eV below r²SCAN's, and its conduction-band bottom 0.21 eV above r²SCAN's, whose gap is 3.34 eV with the supercell's settings. Unless it is said below, a deep level stays put while those edges move, so its depth changes by that edge's shift.", "At a charge of +1, it has 8 N at 2.61 to 3.48 Å and 2 Si at 3.35 to 3.38 Å, where Ba had 8 N at 2.80 to 3.40 Å and 2 Si at 3.31 to 3.34 Å. At a charge of 0, with one unpaired electron and 61% of the atoms' spin on one La, it has 8 N at 2.72 to 3.57 Å and 2 Si at 3.28 to 3.45 Å, where Ba had 8 N at 2.80 to 3.40 Å and 2 Si at 3.31 to 3.34 Å. At a charge of −1, with two unpaired electrons and 59% of the atoms' spin on one La, it has 6 N at 2.73 to 3.25 Å and 4 Si at 3.12 to 3.30 Å, where Ba had 8 N at 2.80 to 3.40 Å and 4 Si at 3.31 to 3.47 Å (of which 1 Si is now 3.73 Å away and 2 N are now 3.86 Å away), and lies 0.4 Å off the site.", "The following capture's numbers are only for information, and aren't settled, since the energy of one of its two charges isn't. At a charge of 0 the defect can capture a hole from the valence-band top, which frees 3.18 eV. The atoms then move, by 2.3 amu^½ Å in mass-weighted distance, and give 0.57 eV to phonons, so the emission peaks at 2.61 eV. Of that relaxation, 0.27 eV is the correction for the cell's size, mostly for the ions' polarisation beyond it. The motion and its forces are only those within the cell. By the forces that set off that motion, the phonons' mean energy is 60 meV, and so the Huang–Rhys factor is 9.4. That makes the band 0.43 eV wide at half its height in the cold, and 0.48 eV at 300 K. The two states' parabolas cross 3.0 eV up, which is the classical barrier to capture without light. Any error in HSE06's gap passes into these energies.", "At a charge of 0 the electron settles on La, whose empty 4f levels r²SCAN puts too low, so that charge's energy and levels aren't settled. At a charge of −1 the electron settles on La, whose empty 4f levels r²SCAN puts too low, so that charge's energy and levels aren't settled. Whether a charge more negative than 0 is stable isn't known, since that turns on an energy that this method can't give.", "These numbers aren't settled, and are only for information. With the Fermi level at the valence-band top, the formation energy came out at 1.40 eV at a charge of 0 and 5.10 eV at −1. Counted from the valence-band top, the runs put the level (+1/0) at 3.18 eV and the level (0/−1) at 3.70 eV.", "N₂ is taken as no richer than at 1000 K and 1 bar, and all else is at 0 K. With the Fermi level less than 1.77 eV above the valence-band top its energy is below zero, so it would form until it had pushed the Fermi level back."]}, "run_times": {"this_property": ["Our DFT code, r²SCAN single point (16 atoms, 45 k-points): 7 s on 4 vCPUs (AMD EPYC).", "Our DFT code, HSE06 single point with band energies (16 atoms, 32 k-points, bands at 4 k-points): 44 s on 16 vCPUs (AMD EPYC).", "Our DFT code, r²SCAN single point with band energies (16 atoms, 90 k-points, bands at 4 k-points): 12 s on 4 vCPUs (AMD EPYC).", "Our DFT code, r²SCAN DFPT Γ-point phonons, permittivity and Born charges with their ground state (16 atoms, 45 k-points, further k-points of its own for the field's response): 33 s on 16 vCPUs (AMD EPYC).", "pydefect, finite-size charge corrections, 14 runs: 2 to 4 s each on 4 vCPUs (AMD EPYC), summing to 39 s.", "Its runs, timed or not, include those on the perfect crystal, and any on an element, but not those behind its hull of competing phases."]}}